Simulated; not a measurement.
{"material": "amorphous Zn₇₅Sn₂₅ oxide", "nominal_atomic_percent": {"O": 55.56, "Sn": 11.11, "Zn": 33.33}, "how_its_cells_were_made": "The learned potential PET-MAD-S 1.6 cooled 6 melts of about 99 atoms (starting temperature 3200 to 3600 K) at 74 to 240 K/ps, with its pressure corrected to DFT's, to 45% of their starting temperature, and then to 300 K in a few ps. VASP, in r²SCAN+rVV10 without spin, then relaxed each glass's atoms and volume at 0 K. Springs kept the hot anions from pairing. So fast a quench leaves more disorder than a real glass has, and the composition may really crystallise or unmix.", "cell": "Number 2 of 6. One cell's values scatter about the glass's.", "atoms_in_the_cell": {"O": 55, "Sn": 11, "Zn": 33}, "structure": {"method": "A learned potential's quench, last relaxed in r²SCAN+rVV10 by our DFT code.", "cubic_cell_side_angstrom": 10.628, "positions_angstrom": {"O": [[9.87, 4.88, 9.94], [5.44, 4.59, 6.04], [10.25, 10.45, 2.72], [8.77, 0.37, 8.11], [4.69, 10.4, 0.55], [2.11, 7.63, 6.39], [8.37, 1.74, 2.1], [0.28, 2.26, 4.31], [0.09, 7.33, 1.65], [9.68, 8.26, 7.84], [5.45, 1.38, 2.81], [6.01, 7.5, 0.75], [1.96, 1.59, 9.65], [2.81, 2.15, 6.78], [8.2, 2.84, 4.74], [0.25, 4.96, 4.23], [3.24, 6.87, 1.16], [4.59, 6.38, 8.99], [4.97, 7.22, 5.86], [4.0, 3.85, 1.0], [3.26, 3.66, 3.71], [5.05, 1.84, 5.44], [4.82, 3.29, 8.48], [6.73, 2.35, 10.41], [9.81, 2.14, 10.29], [4.78, 9.01, 3.46], [2.68, 4.89, 6.41], [7.72, 7.88, 2.98], [6.58, 8.68, 8.7], [1.51, 4.61, 1.74], [7.52, 6.18, 7.87], [10.32, 10.07, 10.11], [8.52, 7.58, 10.23], [7.89, 5.66, 5.26], [7.91, 3.24, 8.08], [2.49, 0.8, 4.48], [0.21, 2.48, 7.39], [6.93, 5.02, 10.54], [7.53, 8.64, 5.97], [1.86, 8.95, 3.89], [2.19, 1.74, 1.72], [8.77, 5.28, 2.3], [5.72, 0.38, 7.96], [10.07, 0.11, 5.44], [1.27, 7.48, 9.38], [2.22, 9.47, 1.24], [1.21, 10.53, 7.51], [2.73, 6.47, 3.94], [5.46, 5.5, 2.98], [7.65, 10.21, 0.27], [1.99, 4.47, 9.38], [10.14, 7.47, 4.96], [4.25, 9.73, 6.04], [10.42, 5.77, 7.09], [7.49, 0.24, 4.54]], "Sn": [[8.75, 7.06, 6.46], [1.18, 6.05, 5.55], [3.54, 5.29, 2.39], [9.2, 1.25, 3.85], [6.53, 6.78, 9.54], [8.55, 9.35, 9.2], [0.11, 1.06, 8.82], [1.13, 1.27, 5.9], [8.35, 3.53, 10.01], [3.45, 8.23, 4.92], [3.88, 3.44, 5.61]], "Zn": [[4.37, 0.29, 4.19], [4.4, 8.61, 1.43], [1.65, 0.13, 2.78], [4.17, 0.77, 6.97], [1.9, 3.23, 0.37], [6.55, 2.07, 4.28], [10.44, 5.41, 1.19], [0.78, 8.63, 0.27], [6.01, 6.01, 4.72], [7.27, 4.44, 6.79], [5.69, 10.18, 9.66], [2.79, 6.26, 9.87], [6.95, 5.9, 1.84], [0.01, 9.23, 4.36], [6.63, 1.12, 1.3], [4.29, 5.87, 7.19], [9.0, 4.44, 4.1], [3.92, 2.31, 2.28], [1.12, 8.61, 7.74], [9.47, 0.59, 0.97], [6.39, 2.09, 8.33], [1.24, 3.49, 3.3], [10.07, 6.68, 9.19], [6.76, 9.09, 4.1], [5.78, 8.82, 6.89], [2.87, 0.42, 0.28], [0.42, 4.26, 8.21], [1.84, 7.69, 2.4], [7.63, 8.54, 1.25], [9.44, 7.01, 3.13], [8.29, 10.47, 6.33], [2.97, 2.97, 8.59], [5.3, 3.84, 10.25]]}}, "density": {"method": "The volume that VASP's r²SCAN+rVV10 gave after the learned potential's quench.", "known_error": "It was 4% from the measured density (root mean square) in 45 oxide glasses and dense films.", "g_per_cm3": 6.01}, "thermal_conductivity": {"method": "Calculated by the harmonic theory of Allen and Feldman, in r²SCAN+rVV10 without spin, by our plane-wave PAW DFT code. That relaxed the cell's atoms again at its volume, to 0.003 eV/Å, and found its force constants by perturbation theory, at 500 eV and Γ. They were interpolated to 4×4×4 wavevectors, with the long-ranged forces of the Born charges. A mode's diffusivity sums its couplings to the others by the heat flux, and we gave that sum's delta function a Gaussian's standard deviation of 1 meV, which is four spacings of the lower half of the modes. The modes have Bose–Einstein statistics, and the structure is frozen at every temperature. Anharmonicity, the long free paths of sound waves, any electrons' heat and a film's interfaces are left out.", "known_error": "It usually reads low, and it failed its check on films. For about 55 bulk oxide glasses at room temperature, it gave a median 0.8 of the measured value, and 0.65 to 1.1 for eight in ten. About a quarter of those were measured as diffusivities, which we multiplied by our own heat capacities. For 19 oxide and nitride films the median was 0.8 too, but that range was 0.5 to 1.6, and it predicted the changes between one laboratory's films no better than assuming none. In–Zn and In–Ga–Zn oxides read 0.45 to 0.75, and no oxide of Hf or Zr could be checked. Other temperatures are nearly unchecked, and the cold values can be much lower still, as Si₃N₄'s was at 100 K.", "at_300_k_w_per_m_k": 0.809, "along_x_y_and_z_at_300_k_w_per_m_k": [0.778, 0.819, 0.83], "by_temperature_w_per_m_k": {"100 K": 0.464, "150 K": 0.603, "200 K": 0.699, "250 K": 0.764, "300 K": 0.809, "400 K": 0.863, "500 K": 0.892, "600 K": 0.909}}, "dielectric_response": {"method": "Perturbation theory in r²SCAN+rVV10 by our DFT code, on a shifted 2×2×2 mesh, with the ions' part from the harmonic modes at Γ. One soft mode can dominate that part in a cell.", "known_error": "These weren't themselves checked against measurements. In 356 oxide cells both constants were a median 2% above those of a method in VASP, whose static constant erred by about 25% against measured oxides. That one was 1.6 to 1.8 times too high for five of nine films with much La or Zr, and only 0.4 to 0.6 of the four highest measured constants, those of Nb₂O₅, SrTa₂O₆, LaLuO₃ and a bismuth borate.", "electronic_dielectric_constant": 4.25, "static_dielectric_constant": 12.9, "mean_born_charges_e": {"O": -2.07, "Sn": 3.94, "Zn": 2.13}}, "notes_on_the_results": {"remarks": ["3 of the 6 melts showed Bragg peaks at first, and ended amorphous only when cooled again, faster."]}, "run_times": ["r²SCAN+rVV10 relaxation, perturbation theory with a field and Allen–Feldman sums in our DFT code (99 atoms): 587 s on 16 vCPUs (AMD EPYC)."]}